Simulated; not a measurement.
{"formula": "CsNbB2O6", "space_group": "Pmn2_1", "property": "relaxed structure and ground state", "method": {"name": "B3LYP", "program": "dft", "in_general": "The crystal is relaxed with density functional theory in a plane-wave PAW code, using B3LYP, a hybrid functional that was fitted to molecules, with a fifth of exact exchange, with spin. DFT starts from a learned potential's guess (PET-MAD or PET-OMat) where that lies near the starting structure, and from the starting structure too where the guess goes far. A few collinear magnetic orders are tried wherever a moment survives, and the relaxation keeps the starting symmetry unless such an order lowers it. All this is at 0 K, for perfectly ordered crystals, without zero-point energy, spin–orbit coupling, a Hubbard U or long-range dispersion forces. Here r²SCAN relaxes each crystal first and searches its magnetic orders. B3LYP then relaxes it again on a coarser k-mesh, and its energy is corrected to the usual mesh by the change that r²SCAN shows between the two. In HSE06, where we tested it, that leaves an error of about 2 meV per atom in an insulator, and up to 20 in a metal. Where both functionals give a crystal no moments and a gap of over 0.15 eV, and r²SCAN shows that the coarser mesh displaces its structure, that is corrected in the same way."}, "values": {"volume_Å3_per_atom": 15.28, "density_g_per_cm3": 3.73, "formation_energy_eV_per_atom": -2.777, "band_gap_eV": 5.39, "least_direct_gap_eV": 5.61, "magnetic_order": "none"}, "structure": {"cell": {"a": 7.595, "b": 4.083, "c": 9.857}, "sites": [["Cs", "2a", 0, 0.0202, 0], ["Nb", "2a", 0, 0.4051, 0.3909], ["B", "4b", 0.1634, 0.506, 0.6793], ["O", "2a", 0, 0.5204, 0.7446], ["O", "2a", 0, 0.9698, 0.3901], ["O", "4b", 0.1763, 0.4629, 0.5437], ["O", "4b", 0.1909, 0.4613, 0.2576]], "relaxed_in": "B3LYP", "starting_structure": "a measured one from the Crystallography Open Database", "before_relaxation": {"space_group": "Pmn2_1", "cell": {"a": 7.527, "b": 3.988, "c": 9.717}, "sites": [["Cs", "2a", 0, 0.073, 0], ["Nb", "2a", 0, 0.3852, 0.3913], ["B", "4b", 0.1633, 0.509, 0.6784], ["O", "2a", 0, 0.535, 0.7453], ["O", "2a", 0, 0.94, 0.3904], ["O", "4b", 0.1782, 0.446, 0.5432], ["O", "4b", 0.1902, 0.437, 0.2677]]}}, "measured": ["Measured at an unlisted temperature: a = 7.527 Å, b = 3.988 Å and c = 9.717 Å (Akella and Keszler, Journal of Solid State Chemistry, 1995; COD 1510644). The relaxed volume is 4.8% larger. In the measured cell, the relaxed fractional coordinates put every atom within 0.22 Å of its measured place."], "notes_on_the_results": {"notes": ["Relaxed CsNbB₂O₆: space group Pmn2_1, 20 atoms in the primitive cell, 15.28 Å³ per atom, 3.73 g/cm³", "Neighbours: Cs has 10 O at 3.18 to 3.71 Å [7 more O at 3.85 to 3.96 Å]. Nb has 6 O (5 at 1.78 to 2.03 and 1 at 2.31 Å) [NbO₆ octahedron, uneven bonds, angles 83 to 97°]. B has 3 O (1 at 1.35, 1 at 1.36 and 1 at 1.40 Å). O1 has 2 B at 1.40 Å (125° apart) and 2 Cs at 3.24 Å. O2 has 2 Nb at 1.78 and 2.31 Å (180° apart). O3 has 1 B at 1.35 Å, 1 Nb at 2.03 Å (B–O–Nb 135°) and 2 Cs at 3.18 and 3.27 Å. O4 has 1 B at 1.36 Å, 1 Nb at 1.97 Å (B–O–Nb 173°) and 2 Cs at 3.43 and 3.71 Å. The shortest Cs–B distance is 3.66 Å.", "DFT ends in this structure both from the starting structure and from a learned potential's guess. Those two relaxations were in r²SCAN, from whose result B3LYP went on.", "Formation energy: −2.777 eV per atom, from bcc Cs (space group Im-3m), bcc Nb (space group Im-3m), α-rhombohedral B (space group R-3m) and O₂ molecules.", "Magnetism: no moments.", "r²SCAN had relaxed the crystal to 14.79 Å³ per atom.", "Band gap (B3LYP): 5.39 eV, indirect, from the zone-boundary point k = (0, 0.5, 0) to Γ. The least direct gap is 5.61 eV, at Γ. On this structure r²SCAN's gap is 4.05 eV, and its least direct gap is 4.19 eV. Here k is in the reciprocal axes of the conventional cell."]}, "run_times": {"this_calculation": ["r²SCAN single point, 5 runs (20 atoms): from 14 s (12 k-points) to 43 s (126 k-points) on 4 vCPUs (AMD EPYC), summing to 2.2 min.", "r²SCAN relaxation (20 atoms, 36 k-points, 8 steps): 8 s on 16 vCPUs (AMD EPYC).", "r²SCAN relaxation (20 atoms, 24 k-points, 8 steps): 19 s on 4 vCPUs (AMD EPYC).", "B3LYP relaxation (20 atoms, 12 k-points, 8 steps): 57 s on 16 vCPUs (AMD EPYC).", "r²SCAN single point with band energies (20 atoms, 36 k-points, bands at 68 k-points): 10 s on 16 vCPUs (AMD EPYC).", "r²SCAN single point with band energies, 2 runs (20 atoms, 36 k-points): 18 s (bands at 10 k-points) and 27 s (bands at 26 k-points) on 4 vCPUs (AMD EPYC).", "B3LYP single point with band energies (20 atoms, 20 k-points, bands at 5 k-points): 27 s on 16 vCPUs (Intel Xeon).", "Together these used 40 vCPU-minutes."]}}